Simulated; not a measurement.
{"formula": "HgZnS2", "space_group": "Cm", "property": "point defect", "of": {"defect": "Zn on Hg's site", "site": ["Hg", "2a", 0, 0, 0]}, "method": {"name": "HSE06 supercell at one k-point, with the atoms held where r²SCAN left them after a search in PBEsol, and corrected for its size", "program": "VASP 6.6.1, with our DFT code for the band gap and the permittivities, and pydefect 0.10.1 for the correction"}, "notes": ["VASP then ran HSE06 on one of the defect's structures and on the perfect cell, with the atoms held. Those are the states that were stable in r²SCAN or might become so, and the hybrid hasn't tested any other charge. The valence-band top is the perfect cell's highest level, moved by r²SCAN's step from its k-point to the true top, and the gap of 1.5 eV is HSE06's by our DFT code. These values leave out spin–orbit coupling, which hardly changes the ground state's gap.", "An electron that might trap itself beside it wasn't sought. Only the nearest neighbours are listed, so longer bonds may be left out."], "caution": "The crystal's structure or ground state is in some doubt; see the notes after the results.", "structure": {"cell": {"a": 13.21, "b": 3.96, "c": 6.98, "beta": 99.4}, "sites": [["Hg", "2a", 0, 0, 0], ["Hg", "2a", 0.2428, 0, 0.7271], ["Zn", "2a", 0.4916, 0, 0.4785], ["Zn", "2a", 0.7483, 0, 0.2392], ["S", "2a", 0.1968, 0, 0.0686], ["S", "2a", 0.4386, 0, 0.7799], ["S", "2a", 0.6703, 0, 0.5165], ["S", "2a", 0.9279, 0, 0.317]], "relaxed_in": "r²SCAN", "starting_structure": "a calculated one from the Alexandria database"}, "values": {"host_band_gap_eV": 1.52, "stable_charges": [0], "transition_levels": []}, "ground_state": {"method": "r²SCAN", "program": "our DFT code", "energy_above_hull_meV_per_atom": 29, "magnetic_order": "none"}, "notes_on_the_results": {"notes": ["Charges from +2 to −2 were calculated, in a supercell of 48 atoms whose images lie 10.6 Å apart. There, at one mean-value k-point, away from Γ, VASP relaxed 18 defect structures with PBEsol, and then, with r²SCAN, the best at each charge that the defect held. A relaxation stops, often at its first step in the second functional, once it is predicted to gain under 4 meV more in the first or 8 meV in the second, and that gain is counted. One that runs out of steps may have up to 50 meV left. The size correction (after Kumagai and Oba) uses a static permittivity of 12.5 to 16.0 by axis. Of two sites it is on the one that is lowest at a charge of 0, by 0.00 eV in PBEsol. Its other charges were started only there, and on another site its levels may differ.", "The defect is neutral at every Fermi level, with no level found in the gap. No positive state was found to be stable in the gap. No negative state was found to be stable in the gap.", "Counting from the valence-band top, the study from r²SCAN's energies, in the same gap, has no level in the gap.", "At a charge of 0, it has 4 S at 2.35 to 2.40 Å, where Hg had 4 S at 2.56 Å.", "The remaining notes are on the crystal's structure and ground state.", "Without spin–orbit coupling, a narrow gap in r²SCAN of a compound of Sb, Te, Hg or Tl can be too wide as well as too narrow."], "on_the_method": {"known_error": "This sort of defect wasn't checked systematically, but donors' levels deeper than 0.1 eV were 0.3 eV from measured ones on average, and anion vacancies' 0.5 eV."}}, "run_times": {"this_property": ["Our DFT code, r²SCAN single point (8 atoms, 60 k-points): 12 s on 4 vCPUs (Intel Xeon).", "Our DFT code, HSE06 single point (8 atoms, 80 k-points): 56 s on 16 vCPUs (Intel Xeon).", "Our DFT code, r²SCAN single point with band energies (8 atoms, 135 k-points, bands at 4 k-points): 21 s on 4 vCPUs (Intel Xeon).", "Our DFT code, r²SCAN DFPT Γ-point phonons, permittivity and Born charges with their ground state (8 atoms, 128 k-points, further k-points of its own for the field's response): 67 s on 16 vCPUs (AMD EPYC).", "pydefect, finite-size charge corrections, 14 runs: 2 to 3 s each on 4 vCPUs, summing to 30 s.", "Its runs, timed or not, include those on the perfect crystal, and the semilocal search for the defect's structures."]}}